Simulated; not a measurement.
{"formula": "Hg2TcBr8", "space_group": "C2/m", "property": "Bader charges", "method": {"name": "r²SCAN+rVV10, with Bader's analysis of the density", "program": "our DFT code", "known_error": "In our tests on over 100 crystals, our DFT code's and VASP's mean charges of an element differed by 0.01 e in the median, and by about 0.3 e at most, in perchlorates, where our DFT code's match a calculation with all the electrons."}, "notes": ["A Bader charge is not an oxidation state: in a salt it's usually smaller, and in an alloy it also counts how the atoms share the space.", "Our own script averages the atoms' charges, and gives any maximum of the density on a bond between two like atoms of a non-metal or metalloid to those atoms.", "The values leave out spin–orbit coupling.", "The remaining notes are on the crystal's structure and ground state.", "Without a U, the gap in r²SCAN+rVV10 of a compound with moments on an open d shell can be several times too narrow.", "r²SCAN+rVV10 can choose the wrong magnetic order, or give one to a crystal that really has none."], "values": {"mean_charges_e": {"Hg": 0.75, "Tc": 1.42, "Br": -0.37}, "mean_basin_volumes_Å3": {"Hg": 21.4, "Tc": 13.8, "Br": 34.4}}, "structure": {"cell": {"a": 12.351, "b": 8.105, "c": 6.665, "beta": 89.62}, "sites": [["Hg", "4h", 0, -0.2809, 0.5], ["Tc", "2a", 0, 0, 0], ["Br", "4i", 0.1222, 0, 0.6954], ["Br", "4i", 0.3592, 0, 0.3452], ["Br", "8j", 0.1183, 0.22, 0.1503]], "relaxed_in": "r²SCAN+rVV10", "starting_structure": "a calculated one from the Alexandria database"}, "ground_state": {"method": "r²SCAN+rVV10", "program": "our DFT code", "energy_above_hull_meV_per_atom": 25, "magnetic_order": "antiferromagnetic"}, "run_times": {"this_property": ["Our DFT code, r²SCAN+rVV10 single point with Bader charges (22 atoms, 64 k-points, spin-polarised): 99 s on 16 vCPUs (Intel Xeon)."]}}